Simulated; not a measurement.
{"material": "amorphous Mg₅₀Si₅₀ oxide", "family": "silicate glasses and oxynitrides", "design": {"base": "Si", "second": "Mg", "second_percent": 50, "third": null, "third_percent": 0, "fourth": null, "fourth_percent": 0, "nitrogen": 0}, "nominal_atomic_percent": {"Mg": 20.0, "O": 60.0, "Si": 20.0}, "method": "One cell of this glass, which learned potentials quenched from the melt and DFT then relaxed. One cell's values scatter about the glass's. Springs kept the hot anions from pairing. So fast a quench leaves more disorder than a real glass has, and the composition may really crystallise or unmix. VASP then calculated the cells in r²SCAN+rVV10 at one k-point, without spin. A cell counts as relaxed if no force is over 0.15 eV/Å. A learned potential proposes how the ions follow a strain or a field, and directions in which it slides are pinned. That can leave one cell's modulus a fifth too high. The moduli are Voigt's averages, an upper bound. Neighbours are counted within 1.32 times the cation's usual distance to its three nearest anions, and their means are over the cations. The mean bond length averages each kind of bond's median. The formation energy is from the elements' crystals and molecules, whose runs had their own cutoff and k-meshes, with no correction. The electrons' responses are plain r²SCAN's. The spectrum is of independent electrons on a finer mesh, with the empty bands raised by HSE06's shift. Tauc's line is fitted where α is 30,000 to 200,000 per cm, and no gap is given where it ends well below the cells' lowest transitions. The index is at 633 nm, from ε∞ in a finite field, with that spectrum's dispersion.", "check_against_measurements": {"summary": "Against measurements on dense films and bulk glasses of oxides and oxynitrides, this method's mean error, and its root-mean-square error in a change, were: density 1% low and 5% (45 cases); Young's modulus 18% low and 21% (29 cases); index 1% high and 3% (34 cases); dielectric constant κ 3% low and 37% (76 cases); Tauc gap 13% low and 23% (31 cases, and 1 with no value). Over amorphous materials of all sorts, they were 1% high and 2% for 50 bond lengths, and 1% high and 13% for 53 coordination numbers. No formation energy or thermal conductivity was compared.", "properties": {"density": {"bar": "met", "least_change_taken_as_resolved": "12%"}, "Young's modulus": {"bar": "missed, with an error in a change of 21% (23% among films), against a bar of 11% and 64% for predicting no change", "least_change_taken_as_resolved": "26%"}, "refractive index": {"bar": "missed, with an error in a change of 4.1% among films, against a bar of 3.5% and 19% for predicting no change", "least_change_taken_as_resolved": "7%"}, "dielectric constant κ": {"bar": "missed, with an error in a change of 37% (45% among films), against a bar of 15% and 90% for predicting no change", "least_change_taken_as_resolved": "57%"}, "Tauc gap": {"bar": "missed, with an error in a change of 23%, against a bar of 9% and 39% for predicting no change", "least_change_taken_as_resolved": "26%"}, "mean bond length": {"bar": "missed, with an error in a change of 2.7% among films, against a bar of 2% and 22% for predicting no change", "least_change_taken_as_resolved": "4%"}, "mean coordination number": {"bar": "missed, with an error in a change of 13% (15% among films), against a bar of 10% and 69% for predicting no change", "least_change_taken_as_resolved": "17%"}}}, "atoms_in_the_cell": {"Mg": 20, "O": 60, "Si": 20}, "density_g_per_cm3": 2.784, "youngs_modulus_gpa": 90.11, "mean_coordination": 4.4, "mean_bond_length_angstrom": 1.839, "formation_energy_ev_per_atom": -2.99, "bulk_modulus_gpa": 53.306, "shear_modulus_gpa": 36.983, "failures": [], "structure_from_the_learned_potential": {"cubic_cell_side_angstrom": 10.649, "positions_angstrom": {"Mg": [[1.928, 9.791, 0.81], [2.618, 1.855, 0.17], [6.244, 7.786, 7.66], [7.715, 6.777, 5.42], [5.374, 2.011, 1.794], [10.412, 7.689, 0.621], [4.94, 2.086, 8.144], [6.042, 7.7, 1.806], [7.182, 10.127, 5.537], [4.721, 7.851, 5.11], [0.652, 4.64, 0.904], [2.957, 9.182, 8.161], [5.678, 1.748, 5.078], [8.441, 8.909, 3.036], [9.231, 5.023, 7.454], [3.425, 6.93, 2.407], [7.902, 2.86, 10.395], [8.006, 2.519, 2.647], [6.12, 4.604, 3.552], [4.167, 6.648, 9.227]], "O": [[1.231, 3.253, 10.211], [3.331, 2.545, 9.038], [1.232, 2.666, 7.474], [5.957, 0.002, 4.131], [2.397, 7.436, 8.698], [0.777, 10.109, 3.984], [6.55, 8.325, 5.84], [2.022, 0.124, 6.884], [7.363, 9.191, 1.489], [7.242, 1.274, 1.215], [6.162, 5.514, 5.307], [5.369, 6.048, 7.75], [6.721, 6.277, 0.202], [10.165, 8.49, 2.351], [1.374, 5.142, 5.339], [9.539, 2.759, 1.108], [3.507, 6.45, 4.431], [2.04, 8.433, 2.273], [1.074, 0.894, 1.161], [0.734, 7.6, 4.58], [9.449, 9.142, 8.097], [6.133, 2.688, 3.487], [6.91, 2.12, 8.812], [8.557, 4.714, 9.516], [6.376, 3.701, 0.81], [4.447, 0.194, 1.874], [9.506, 5.918, 5.639], [6.004, 10.286, 10.225], [8.753, 3.27, 7.107], [10.555, 6.614, 8.04], [4.345, 5.159, 10.351], [2.351, 5.275, 1.926], [0.029, 0.671, 8.529], [8.867, 7.395, 9.917], [4.5, 8.101, 0.61], [8.053, 4.422, 3.144], [3.396, 0.004, 4.306], [3.812, 4.58, 6.295], [3.591, 2.842, 1.541], [0.773, 6.249, 10.45], [1.101, 3.171, 2.403], [4.867, 8.538, 8.797], [7.957, 7.015, 3.366], [9.148, 5.901, 1.193], [3.763, 9.084, 6.35], [1.931, 4.951, 8.377], [3.271, 10.182, 9.999], [3.234, 3.822, 3.96], [9.873, 1.432, 3.215], [4.804, 8.506, 3.249], [8.048, 6.894, 7.539], [5.99, 3.425, 6.898], [10.405, 5.644, 3.243], [4.401, 1.107, 6.49], [7.204, 1.244, 6.3], [0.384, 9.257, 10.227], [8.689, 10.549, 10.211], [10.486, 1.095, 5.833], [8.853, 10.048, 4.544], [5.277, 5.782, 2.175]], "Si": [[8.251, 5.944, 10.458], [0.817, 8.625, 3.314], [0.1, 1.978, 1.862], [7.422, 2.482, 7.308], [2.66, 3.785, 2.437], [9.255, 7.574, 8.323], [9.986, 10.111, 9.348], [5.556, 5.085, 0.688], [0.189, 6.073, 4.766], [3.42, 10.604, 5.928], [4.655, 10.151, 3.3], [0.755, 1.165, 7.16], [8.839, 5.742, 2.817], [10.155, 0.343, 4.443], [1.291, 6.323, 8.941], [4.68, 9.333, 10.235], [2.962, 5.059, 5.002], [1.955, 3.373, 8.778], [5.372, 4.935, 6.602], [7.331, 10.48, 0.503]]}}, "structure_relaxed_by_dft": {"cubic_cell_side_angstrom": 10.619, "positions_angstrom": {"Mg": [[1.909, 9.749, 0.798], [2.622, 1.816, 0.154], [6.227, 7.779, 7.645], [7.688, 6.758, 5.415], [5.37, 2.005, 1.78], [10.363, 7.666, 0.638], [4.949, 2.04, 8.123], [6.022, 7.666, 1.78], [7.162, 10.097, 5.532], [4.714, 7.81, 5.088], [0.644, 4.615, 0.909], [2.944, 9.168, 8.114], [5.656, 1.729, 5.051], [8.388, 8.892, 3.038], [9.231, 5.006, 7.437], [3.407, 6.9, 2.408], [7.898, 2.853, 10.371], [7.987, 2.513, 2.659], [6.091, 4.593, 3.558], [4.173, 6.684, 9.259]], "O": [[1.241, 3.238, 10.189], [3.347, 2.532, 9.01], [1.245, 2.679, 7.45], [5.964, 10.607, 4.096], [2.4, 7.442, 8.716], [0.791, 10.087, 3.99], [6.523, 8.301, 5.822], [2.009, 0.128, 6.846], [7.339, 9.155, 1.467], [7.24, 1.271, 1.232], [6.14, 5.498, 5.314], [5.344, 6.051, 7.757], [6.674, 6.258, 0.17], [10.118, 8.474, 2.364], [1.367, 5.106, 5.331], [9.517, 2.772, 1.107], [3.507, 6.409, 4.421], [2.028, 8.399, 2.262], [1.065, 0.875, 1.154], [0.748, 7.578, 4.583], [9.423, 9.134, 8.058], [6.104, 2.679, 3.477], [6.924, 2.1, 8.797], [8.544, 4.701, 9.479], [6.355, 3.681, 0.793], [4.461, 0.175, 1.828], [9.476, 5.908, 5.624], [5.99, 10.295, 10.182], [8.751, 3.26, 7.065], [10.54, 6.611, 8.02], [4.295, 5.142, 10.322], [2.342, 5.25, 1.939], [0.041, 0.686, 8.514], [8.834, 7.387, 9.883], [4.483, 8.076, 0.569], [8.022, 4.407, 3.159], [3.4, 0.025, 4.258], [3.8, 4.551, 6.304], [3.584, 2.81, 1.535], [0.759, 6.23, 10.441], [1.099, 3.145, 2.413], [4.85, 8.571, 8.748], [7.908, 6.999, 3.363], [9.088, 5.899, 1.193], [3.73, 9.042, 6.295], [1.936, 4.953, 8.362], [3.246, 10.194, 9.97], [3.234, 3.782, 3.962], [9.833, 1.411, 3.199], [4.789, 8.465, 3.221], [8.024, 6.872, 7.514], [5.983, 3.421, 6.916], [10.376, 5.639, 3.226], [4.392, 1.088, 6.465], [7.173, 1.244, 6.279], [0.379, 9.216, 10.194], [8.669, 10.535, 10.176], [10.449, 1.118, 5.817], [8.836, 10.003, 4.553], [5.259, 5.757, 2.165]], "Si": [[8.215, 5.934, 10.417], [0.813, 8.603, 3.314], [0.096, 1.963, 1.856], [7.418, 2.478, 7.289], [2.657, 3.755, 2.436], [9.232, 7.563, 8.289], [9.964, 10.089, 9.317], [5.52, 5.057, 0.674], [0.194, 6.051, 4.756], [3.401, 10.569, 5.884], [4.656, 10.113, 3.264], [0.756, 1.183, 7.138], [8.801, 5.73, 2.816], [10.127, 0.34, 4.44], [1.298, 6.318, 8.937], [4.66, 9.349, 10.201], [2.956, 5.021, 5.002], [1.974, 3.374, 8.758], [5.355, 4.923, 6.619], [7.316, 10.459, 0.498]]}}, "run_times": ["melt and quench on the learned potential PET-MAD-S 1.6, 6 runs (100 atoms): 4,687 to 4,947 s each on 4 vCPUs (AMD EPYC).", "r²SCAN+rVV10 relaxation in VASP, 6 runs (100 atoms): 198 to 355 s each on 16 vCPUs (AMD EPYC, Intel Xeon).", "r²SCAN response to a field in VASP, 4 runs (100 atoms): 458 to 1,205 s each on 16 vCPUs (AMD EPYC, Intel Xeon).", "r²SCAN+rVV10 force constants in VASP, 4 runs (100 atoms): 346 to 596 s each on 16 vCPUs (AMD EPYC, Intel Xeon).", "r²SCAN+rVV10 elastic constants in VASP, 6 runs (100 atoms): 401 to 882 s each on 16 vCPUs (AMD EPYC, Intel Xeon).", "HSE06 levels in VASP, 4 runs (100 atoms): 88 to 197 s each on 16 vCPUs (AMD EPYC, Intel Xeon).", "r²SCAN optical spectrum in VASP, 4 runs (100 atoms): 349 to 568 s each on 16 vCPUs (AMD EPYC, Intel Xeon)."]}